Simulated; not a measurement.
{"formula": "CsRuBr6", "space_group": "F-43m", "property": "magnetic ground state among collinear orders", "method": {"name": "r²SCAN+rVV10", "program": "dft", "known_error": "On insulators without a U in our tests, it told rightly whether a magnet has a net moment or is an antiferromagnet in 124 of 135, missed measured ordered moments by 0.4 μB on average, and gave an order to 9 of 22 that really have none. Its competing phases and elements may have used any of our builds. Put on one zero, their energies agreed within 0.13 meV per atom in nine of ten, but about one magnetic run in fifty ended in another state."}, "notes": ["The moments are spins alone, and a site's is that within a sphere whose radius is about 0.4 of its atom's shortest bond. That holds only a third to three quarters of a 4d or 5d ion's spin.", "Without a U, the gap in r²SCAN+rVV10 of a compound with moments on an open d shell can be several times too narrow."], "caution": "Some of these results are doubtful; see the notes after them.", "values": {"magnetic_order": "antiferromagnetic", "kind_of_order_is_decided_in_this_method": true, "net_moment_μB_per_formula_unit": 0.0, "site_moments_μB": {"Ru": [1.87, -1.87], "Br": [0.08, -0.08]}, "list_of_orders": [{"order": "the ground state's order (spins opposed in 2/3 of the Ru–Ru pairs at 7.38 Å)", "energy_meV_per_magnetic_atom": -18.6}, {"order": "spins opposed in half of the Ru–Ru pairs at 7.38 Å", "energy_meV_per_magnetic_atom": -14.0}, {"order": "parallel spins", "energy_meV_per_magnetic_atom": 0}, {"order": "no moments", "energy_meV_per_magnetic_atom": 840}]}, "structure": {"cell": {"a": 10.409}, "sites": [["Cs", "4a", 0, 0, 0], ["Ru", "4c", 0.25, 0.25, 0.25], ["Br", "24g", 0.0125, 0.25, 0.25]], "relaxed_in": "r²SCAN+rVV10", "starting_structure": "a calculated one, made by putting other elements into a structure from the Materials Project or the Crystallography Open Database and relaxing it with the learned potential PET-OMat"}, "ground_state": {"method": "r²SCAN+rVV10", "program": "dft", "energy_above_hull_meV_per_atom": 53}, "notes_on_the_results": {"notes": ["By their coarse meshes of k-points, the list's energies can be several meV off.", "Spins are opposed in 2/3 of the Ru–Ru pairs at 7.36 Å and in none at 10.41 Å. The spins form alternating (100) layers, 5.2 Å apart. With its spins parallel, the net moment is 3.00 μB per formula unit, which counts the spin outside the spheres too.", "This is the lowest state found from four collinear starts. The list's distances and energies, per Ru, are from rougher runs with fewer k-points, on the structure relaxed from parallel spins. With the two compared states relaxed and with the full k-points, this state lies 17.7 meV per Ru below parallel spins.", "In its magnetic order, a distortion strains the crystal by up to 0.8% and shifts atoms by up to 0.02 Å, which is averaged out in the structure that is given.", "The ground state leaves out spin–orbit coupling, which is strong on Ru, and can change or remove the moments, and with them the order and any gap."]}}